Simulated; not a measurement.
{"formula": "LiNiPO4", "space_group": "Pnma", "property": "the electronic and static permittivities, Born charges and optical vibrations at Γ", "method": {"name": "the dielectric response, starting from the crystal as relaxed in PBE+D3", "program": "our DFT code", "run_in": "PBE+D3", "as_run": ["Our DFT code calculated the response to a field and the vibrations at Γ by perturbation theory in PBE+D3, for the relaxed crystal, in its magnetic order."], "by_quantity": ["birefringence: PBE+D3, of the electrons alone, at long wavelengths; in size", "refractive index: PBE+D3, of the electrons alone, at long wavelengths"], "in_general": "Perturbation theory gives the electronic permittivity and, except in most magnets, the Born charges. Where it can't take the ground state's functional, another stands in. Harmonic vibrations give the ions' part. Against measurements, r²SCAN's electronic permittivity was typically 5% off (HSE06's 2%), at worst 31% high or 66% low, and the top frequency 3%. Across 120 crystals, r²SCAN's static permittivity was typically 4% off below 20, and 21% above. Our DFT code gives the electrons' response and force constants. A repeat uses VASP. Our own scripts take slopes where runs give only forces or Berry phases, impose symmetry and sum rules, find the modes, and apply Gonze and Lee's formulas."}, "notes": ["Our DFT code calculated the response to a field and the vibrations at Γ by perturbation theory in PBE+D3, for the relaxed crystal, in its magnetic order."], "caution": "Some of these results are doubtful; see the notes after them.", "values": {"electronic_permittivity": 4.1, "static_permittivity": 8.4, "refractive_index": 2.025, "birefringence": 0.038, "lowest_optical_vibration_at_Γ_in_cm⁻¹": 110, "highest_vibration_at_Γ_without_the_longitudinal_shift_in_cm⁻¹": 1082, "highest_vibration_at_Γ_with_the_longitudinal_shift_in_cm⁻¹": 1122}, "structure": {"cell": {"a": 10.02, "b": 5.853, "c": 4.68}, "sites": [["Li", "4a", 0, 0, 0], ["Ni", "4c", 0.2258, 0.25, 0.4859], ["P", "4c", 0.4066, 0.25, 0.9188], ["O", "4c", 0.0505, 0.25, 0.7056], ["O", "4c", 0.4034, 0.25, 0.2462], ["O", "8d", 0.1659, 0.5399, 0.2757]], "relaxed_in": "PBE+D3", "starting_structure": "a measured one from the Crystallography Open Database"}, "notes_on_the_results": {"notes": ["Electronic permittivity ε∞, with the ions held: 4.15 along a, 4.15 along b and 4.00 along c, with a mean of 4.10. Well below the gap and above the vibrations, the mean gives a refractive index of 2.025, and the birefringence is 0.038.", "Born charges in e, as means over directions: Li +1.14 (principal values +0.83, +1.20 and +1.38), Ni +2.12 (principal values +1.89, +2.20 and +2.26), P +3.47 (principal values +3.17, +3.46 and +3.77), O1 −1.70 (principal values −2.64, −1.32 and −1.15), O2 −1.66 (principal values −2.55, −1.35 and −1.09), O3 −1.68 (principal values −2.26, −1.70 and −1.07).", "Static permittivity, with the ions free and the cell held: 9.00 along a, 8.23 along b and 8.01 along c, with a mean of 8.41. Of the 4.31 that the ions add to the mean, 0.89 comes from the vibration at 261 cm⁻¹ (kinetic energy 52% Li, 20% O, 18% Ni and 10% P), 0.58 from that at 360 cm⁻¹ (56% Li and 33% O) and 0.58 from that at 224 cm⁻¹ (37% Li, 28% O, 25% Ni and 10% P). The polar vibrations' mean frequency, weighted by what each adds and taken over inverse squares, is 320 cm⁻¹. That leaves out those under 214 cm⁻¹, which together add only 0.09.", "Optical vibrations at Γ, without the longitudinal shift, run from 110 to 1082 cm⁻¹, and number 81. The lowest one's kinetic energy is 54% Ni, 34% O and 12% P, and the highest one's 56% O and 43% P. With the field that a long polar wave brings, the highest frequency in any direction is 1122 cm⁻¹."], "on_the_method": {"caveats": ["D3's coefficients change steeply with this crystal's size, which may have given it a false cell, energy, modulus or magnetic order."]}}, "run_times": {"this_calculation": ["Our DFT code, PBE+D3 DFPT Γ-point phonons, permittivity and Born charges with their ground state (28 atoms, 60 k-points, 240-point k-mesh for the field's response in a reduced basis, spin-polarised): 20 min on 16 vCPUs (Intel Xeon)."]}}